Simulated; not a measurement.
{"formula": "K2LiIrCl6", "space_group": "P-3m1", "property": "phonon spectrum", "method": {"name": "harmonic phonons by finite displacements in r²SCAN+rVV10", "program": "Our DFT code for the forces and phonopy 4.13 for the interpolation, with our own scripts for the force constants and sums", "known_error": "In our tests of r²SCAN, 11 of 136 crystals with a measured structure had an imaginary mode, and in 7 crystals whose lowest mode was at 20i to 73i cm⁻¹, VASP's lay within 9 cm⁻¹ of it."}, "notes": ["The LO–TO splitting is from Born charges and ε∞ found by perturbation theory in our DFT code with r²SCAN.", "The optical frequencies at Γ are without the shift of the longitudinal modes.", "The zone's boundary is listed only where a wave doubles the cell.", "A negative frequency is an imaginary one.", "The values leave out spin–orbit coupling.", "The remaining notes are on the crystal's structure and ground state.", "In our tests on compounds of Rh, Ir, Pd, Pt or Au with oxygen or a halogen, the gap in r²SCAN+rVV10 was typically 30 to 50% narrower than HSE06's, which may itself be too wide."], "caution": "Some of these results are doubtful; see the notes after them.", "structure": {"cell": {"a": 6.794, "c": 5.947}, "sites": [["K", "2d", "1/3", "2/3", 0.2909], ["Li", "1a", 0, 0, 0], ["Ir", "1b", 0, 0, 0.5], ["Cl", "6i", 0.1628, 0.8372, 0.731]], "relaxed_in": "r²SCAN+rVV10", "starting_structure": "a calculated one, made by putting other elements into a structure from the Materials Project or the Crystallography Open Database and relaxing it with the learned potential PET-OMat"}, "values": {"has_imaginary_modes": true, "most_imaginary_frequency_cm-1": -12, "most_imaginary_at": "Γ", "highest_frequency_cm-1": 385, "optical_frequencies_at_gamma_cm-1": [-12, 71, 76, 77, 77, 81, 81, 86, 86, 133, 160, 160, 162, 162, 170, 170, 186, 196, 237, 237, 291, 303, 303, 310, 310, 332, 354], "highest_longitudinal_frequency_at_gamma_cm-1": 385, "frequencies_at_zone_boundary_cm-1": {"M": [-9, 41, 45, 65, 68, 76, 78, 81, 86, 95, 109, 113, 145, 147, 157, 161, 165, 165, 169, 178, 190, 237, 241, 280, 303, 310, 313, 326, 331, 347], "A": [27, 27, 44, 58, 62, 62, 79, 79, 80, 80, 83, 96, 127, 153, 153, 158, 170, 170, 176, 176, 208, 250, 250, 299, 299, 305, 305, 322, 332, 385], "L": [46, 56, 58, 66, 69, 75, 76, 84, 88, 89, 90, 104, 139, 147, 147, 157, 159, 172, 173, 180, 199, 250, 257, 297, 297, 305, 315, 315, 325, 359]}, "dispersion_cm-1": {"(ζ, 0, 0)": {"ζ = 0": [-12, 0, 0, 0, 71, 76, 77, 81, 81, 86, 86, 114, 133, 160, 160, 162, 162, 170, 171, 186, 196, 237, 239, 291, 303, 303, 310, 330, 332, 354], "ζ = 1/4*": [-8, 27, 34, 48, 67, 75, 75, 82, 84, 89, 99, 113, 137, 155, 160, 163, 165, 166, 170, 182, 193, 237, 240, 285, 303, 308, 310, 326, 334, 350], "ζ = 1/2": [-9, 41, 45, 65, 68, 76, 78, 81, 86, 95, 109, 113, 145, 147, 157, 161, 165, 165, 169, 178, 190, 237, 241, 280, 303, 310, 313, 326, 331, 347]}, "(ζ, ζ, 0)": {"ζ = 0": [-12, 0, 0, 0, 71, 76, 77, 81, 81, 86, 86, 114, 133, 160, 160, 162, 162, 170, 171, 186, 196, 237, 239, 291, 303, 303, 310, 330, 332, 354], "ζ = 1/3": [-12, 54, 60, 60, 67, 67, 81, 83, 83, 103, 103, 110, 146, 152, 152, 163, 163, 168, 168, 174, 189, 240, 240, 280, 306, 306, 324, 325, 325, 344], "ζ = 1/2": [-9, 41, 45, 65, 68, 76, 78, 81, 86, 95, 109, 113, 145, 147, 157, 161, 165, 165, 169, 178, 190, 237, 241, 280, 303, 310, 313, 326, 331, 347]}, "(0, 0, ζ)": {"ζ = 0": [-12, 0, 0, 0, 76, 77, 77, 81, 81, 86, 86, 94, 133, 160, 160, 162, 162, 170, 170, 187, 196, 237, 237, 303, 303, 310, 310, 322, 332, 385], "ζ = 1/4*": [12, 12, 29, 40, 75, 75, 78, 78, 80, 82, 82, 94, 130, 155, 155, 169, 169, 171, 172, 172, 205, 243, 243, 303, 303, 307, 307, 322, 332, 385], "ζ = 1/2": [27, 27, 44, 58, 62, 62, 79, 79, 80, 80, 83, 96, 127, 153, 153, 158, 170, 170, 176, 176, 208, 250, 250, 299, 299, 305, 305, 322, 332, 385]}}, "density_of_states": {"bin_width_cm-1": 20, "percent_of_modes": [1, 3, 7, 12, 12, 4, 2, 10, 14, 3, 1, 1, 6, 0, 4, 10, 6, 2, 1, 0], "percent_imaginary": 0.4}, "mean_frequency_cm-1": null, "zero_point_energy_meV_per_atom": null, "vibrational_entropy_J_per_K_mol_atoms": null, "isochoric_heat_capacity_J_per_K_mol_atoms": null}, "ground_state": {"method": "r²SCAN+rVV10", "program": "our DFT code", "energy_above_hull_meV_per_atom": 0, "magnetic_order": "none"}, "notes_on_the_results": {"notes": ["The force constants are from frozen waves at 4 distinct wavevectors, on a superlattice that is at least 11 Å across. One more wave was calculated, where the interpolation was imaginary.", "There are imaginary modes at 3 of the 5 wavevectors that were calculated. The lowest calculated mode is 12i cm⁻¹ at Γ. It has 100% of its kinetic energy on Cl, and moves the atoms mostly perpendicular to c. Cl moves furthest. So the crystal would probably distort at 0 K, unless zero-point motion prevents it. Heat can make such a structure stable, which harmonic phonons can't show.", "The sums over the modes don't count as values, since they need every mode to be real. With every imaginary mode, which is 0.4% of all, taken as a real one of the same size, the sums over the zone give a mean frequency of 168 cm⁻¹, a zero-point energy of 31.3 meV per atom, and at 298 K an entropy of 36.3 and a heat capacity of 23.3 J/(K·mol of atoms). The lowest gap in the spectrum runs from 114 to 127 cm⁻¹.", "The dispersion's lines are in the reciprocal axes of the conventional cell, and run from Γ up to the wave that doubles the primitive cell. A point with * is interpolated, which is least sure for the lowest branches, and can make a real mode imaginary. At ζ = 0 the longitudinal modes have their shift for that direction. Here the interpolation may well make the lowest modes too soft."]}, "run_times": {"this_property": ["Our DFT code, r²SCAN+rVV10 single point, 2 runs (10 atoms): 23 s (144 k-points) and 33 s (162 k-points) on 4 vCPUs (Intel Xeon).", "Our DFT code, r²SCAN+rVV10 single point, 40 runs: from 6 s (10 atoms, 144 k-points) to 36 s (20 atoms, 72 k-points) on 16 vCPUs, summing to 10 min.", "Our DFT code, r²SCAN DFPT permittivity and Born charges with their ground state (10 atoms, 80 k-points, further k-points of its own for the field's response): 11 s on 16 vCPUs (AMD EPYC).", "phonopy, phonon spectrum and thermal properties from given force constants (10 atoms): 2 s on 4 vCPUs (Intel Xeon).", "phonopy, phonon density of states from given force constants (10 atoms): 2 s on 4 vCPUs (Intel Xeon).", "phonopy, phonon dispersion from given force constants (10 atoms): 2 s on 4 vCPUs (Intel Xeon).", "Together these used 2.9 vCPU-hours."]}}